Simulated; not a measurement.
{"formula": "BaGa2Si2O8", "space_group": "C2/c", "property": "electric field gradients and quadrupole couplings", "method": {"name": "r²SCAN", "program": "dft", "known_error": "In our tests on 74 crystals, 83 quadrupole couplings of various elements lay typically 10% from the measured ones, and within 25% four times in five, though small ones can be far off."}, "notes": ["The gradients are for atoms at rest. Vzz is the tensor's principal value of largest size. A coupling is the size of eQVzz/h, for the isotope's tabulated quadrupole moment Q (Stone, IAEA, INDC(NDS)-0833, 2021). A site's number counts its element's sites in the structure's order.", "The remaining notes are on the crystal's structure and ground state.", "A real form can lie above another if it is made at high pressure or temperature. DFT can also misrank two forms, as r²SCAN puts rutile above anatase, and hcp Co above bcc.", "The gap in r²SCAN is typically 20 to 30% too narrow, by our tests."], "caution": "Some of these results are doubtful; see the notes after them.", "structure": {"cell": {"a": 13.497, "b": 13.243, "c": 8.75, "beta": 100.86}, "sites": [["Ba", "8f", 0.1861, 0.2499, 0.2157], ["Ga", "8f", 0.0762, 0.1239, 0.534], ["Ga", "8f", 0.1301, 0.434, 0.886], ["Si", "8f", 0.0766, 0.3621, 0.5204], ["Si", "8f", 0.1444, 0.0706, 0.9046], ["O", "8f", 0.0447, 0.3676, 0.9917], ["O", "8f", 0.0604, 0.1172, 0.9967], ["O", "8f", 0.1072, 0.2496, 0.4689], ["O", "8f", 0.1159, 0.4308, 0.3894], ["O", "8f", 0.1353, 0.051, 0.3984], ["O", "8f", 0.1376, 0.3838, 0.6951], ["O", "8f", 0.1425, 0.1187, 0.7341], ["O", "8f", 0.2499, 0.1159, 0.0043]], "relaxed_in": "r²SCAN", "starting_structure": "a measured one from the Crystallography Open Database"}, "values": {"sites": {"Ba": {"Vzz_1e21_V_per_m2": -7.27, "asymmetry": 0.72, "isotope": "137Ba", "quadrupole_coupling_size_MHz": 41.5, "highest_NQR_line_MHz": 22.5}, "Ga1": {"Vzz_1e21_V_per_m2": 3.33, "asymmetry": 0.46, "Vzz_axis": "towards a neighbouring O", "isotope": "69Ga", "quadrupole_coupling_size_MHz": 13.8, "highest_NQR_line_MHz": 7.13}, "Ga2": {"Vzz_1e21_V_per_m2": 4.37, "asymmetry": 0.79, "Vzz_axis": "at 87° to its shortest bond (to O)", "isotope": "69Ga", "quadrupole_coupling_size_MHz": 18.1, "highest_NQR_line_MHz": 9.93}, "Si1": {"Vzz_1e21_V_per_m2": 0.85, "asymmetry": 0.94}, "Si2": {"Vzz_1e21_V_per_m2": -1.46, "asymmetry": 0.93}, "O1": {"Vzz_1e21_V_per_m2": 7.49, "asymmetry": 0.59, "isotope": "17O", "quadrupole_coupling_size_MHz": 4.64, "highest_NQR_line_MHz": 1.31}, "O2": {"Vzz_1e21_V_per_m2": 7.64, "asymmetry": 0.54, "isotope": "17O", "quadrupole_coupling_size_MHz": 4.73, "highest_NQR_line_MHz": 1.35}, "O3": {"Vzz_1e21_V_per_m2": 6.18, "asymmetry": 0.32, "isotope": "17O", "quadrupole_coupling_size_MHz": 3.83, "highest_NQR_line_MHz": 1.13}, "O4": {"Vzz_1e21_V_per_m2": 7.43, "asymmetry": 0.71, "isotope": "17O", "quadrupole_coupling_size_MHz": 4.6, "highest_NQR_line_MHz": 1.28}, "O5": {"Vzz_1e21_V_per_m2": 6.89, "asymmetry": 0.64, "isotope": "17O", "quadrupole_coupling_size_MHz": 4.27, "highest_NQR_line_MHz": 1.2}, "O6": {"Vzz_1e21_V_per_m2": 8.26, "asymmetry": 0.38, "isotope": "17O", "quadrupole_coupling_size_MHz": 5.11, "highest_NQR_line_MHz": 1.49}, "O7": {"Vzz_1e21_V_per_m2": 7.94, "asymmetry": 0.4, "isotope": "17O", "quadrupole_coupling_size_MHz": 4.92, "highest_NQR_line_MHz": 1.43}, "O8": {"Vzz_1e21_V_per_m2": 6.77, "asymmetry": 0.63, "isotope": "17O", "quadrupole_coupling_size_MHz": 4.19, "highest_NQR_line_MHz": 1.18}}}, "ground_state": {"method": "r²SCAN", "program": "dft", "energy_above_hull_meV_per_atom": 10, "magnetic_order": "none"}, "notes_on_the_results": {"notes": ["By Löwdin's projections, Ga1's p orbital along the axis of Vzz holds 0.39 electrons, and the two across it 0.41 each on average; Ga2's p orbital along the axis of Vzz holds 0.39 electrons, and the two across it 0.41 each on average. These counts move charge from anions to cations, so they compare only between sites with like neighbours, and to about 0.03 electron. In our tests an imbalance of under 0.2 electron followed the gradient poorly.", "Where the asymmetry is near 1, Vzz's sign and axis say little.", "The remaining notes are on the crystal's structure and ground state.", "The crystal lies 10 meV per atom above another structure of this formula, one built by analogy with a form of BaAl₂Si₂O₈, in space group P2_1/c."]}, "run_times": {"this_property": ["r²SCAN single point with electric field gradients (52 atoms, 60 k-points): 37 s on 16 vCPUs (AMD EPYC).", "r²SCAN single point (52 atoms, 60 k-points): 77 s on 16 vCPUs (AMD EPYC).", "Together these used 30 vCPU-minutes."]}}